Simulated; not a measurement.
{"formula": "Ca2Cu3O4Br2", "space_group": "I4/mmm", "property": "refractive index and optical absorption", "method": {"name": "r²SCAN by independent particles, moved to HSE06's gap, without excitons, local fields, phonons or spin–orbit coupling", "program": "dft", "known_error": "We have no test on magnets, and in our tests on 54 other crystals with direct gaps over 1.2 eV, it missed the refractive index measured below the gap by 3% on average."}, "notes": ["The onsets share the error of HSE06's gap. In our tests on nine magnetic oxides of copper, HSE06's gap was always wider than the measured one, by 1.4 eV on average.", "Coordinates of k are in the reciprocal axes of the conventional cell.", "The remaining notes are on the crystal's structure and ground state.", "r²SCAN can choose the wrong magnetic order, or give one to a crystal that really has none."], "caution": "Some of these results are doubtful; see the notes after them.", "values": {"refractive_index_at_long_wavelengths": 2.02, "electronic_permittivity": 4.1, "refractive_index_at_589_nm": 2.12, "refractive_index_at_589_nm_by_polarisation": {"across c": 2.26, "along c": 1.82}, "birefringence_at_long_wavelengths": 0.34, "birefringence_at_589_nm": 0.439, "abbe_number": 13, "onset_of_direct_absorption_at_1_per_μm_eV": 3.78, "onset_above_band_gap_eV": 0.99, "onset_of_direct_absorption_at_10_per_μm_eV": 3.79, "direct_absorption_at_589_nm_per_μm": 0, "efficiency_of_an_ideal_solar_cell_0.5_μm_thick_by_direct_absorption_percent": 0.2}, "structure": {"cell": {"a": 5.412, "c": 12.619}, "sites": [["Ca", "4e", 0, 0, 0.3741], ["Cu", "2a", 0, 0, 0], ["Cu", "4c", 0, 0.5, 0], ["O", "8h", 0.2554, 0.2554, 0], ["Br", "4d", 0, 0.5, 0.25]], "relaxed_in": "r²SCAN", "starting_structure": "a calculated one from the Open Quantum Materials Database"}, "ground_state": {"method": "r²SCAN", "program": "dft", "energy_above_hull_meV_per_atom": 29, "magnetic_order": "ferrimagnetic", "kind_of_order_is_decided_in_this_method": false}, "notes_on_the_results": {"notes": ["Every transition is moved up by 2.38 eV, which makes the least direct gap 3.78 eV, as in HSE06. The band gap in HSE06 is 2.79 eV, and without phonons nothing is absorbed between the two.", "The transition across r²SCAN's least direct gap, at the zone-boundary point k = (0.5, 0, 0.5), is weak: its Kane energy 2|p|²/m is 0.98 eV, as a mean over polarisations (1.5 across c and 0.00 along c). The first transition at that point whose mean Kane energy is 1 eV or more lies 0.10 eV higher. But absorption is strong just above that gap, so the transition across the least direct gap doesn't describe the edge.", "Up to 11 eV, the mean ε₂, smoothed by 0.1 eV, has peaks of 9.0 at 3.9 eV, 2.7 at 4.7 eV and 5.8 at 10.1 eV.", "Sunlight (AM1.5G) offers 3.2 mA/cm² above the band gap of 2.79 eV, of which a film 500 nm thick on a mirror, with no reflection at its front, absorbs 0.1 by direct transitions. With only the radiative loss of a perfect absorber with that gap, a film's efficiency would be 0.2%. With so indirect a gap a real film also absorbs with a phonon's help, as silicon does, and could be far more efficient. That is as uncertain as the absorption near the edge.", "The shift exceeds the gap that it corrects, so the strength of the absorption near the edge is uncertain. Where that absorption is strong, the index is uncertain too, even at long wavelengths. In a magnet one shift for all transitions is crude, and those within an ion's own shell, which colour many such crystals, are missing.", "The order of its spins splits polarisations that the given structure makes alike, so the spread of the onsets is unsure, and the birefringence may owe something to that order.", "The remaining notes are on the crystal's structure and ground state.", "The magnetic order is undecided, since the lowest states are too close to rank with confidence.", "The gap depends on the order: in r²SCAN and on the same k-points, another state, with opposed spins and no net moment, has a gap that is 0.06 eV narrower.", "Without a U, the gap in r²SCAN of a compound with moments on an open d shell can be several times too narrow."]}, "run_times": {"this_property": ["HSE06 single point with band energies (11 atoms, 48 k-points, bands at 4 k-points, spin-polarised): 39 s on 16 vCPUs (Intel Xeon).", "r²SCAN single point with independent-particle optics (11 atoms, 200 k-points, 100-point k-mesh for the optics, 106 bands, k·p interpolation between the k-points, spin-polarised): 83 s on 4 vCPUs (Intel Xeon).", "r²SCAN single point with independent-particle optics (11 atoms, 200 k-points, 1 k-point for the optics, 26 empty bands, spin-polarised): 81 s on 4 vCPUs (Intel Xeon).", "Together these used 21 vCPU-minutes."]}}